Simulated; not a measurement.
{"formula": "KTl3Br6", "space_group": "P2_1/c", "property": "refractive index and optical absorption", "method": {"name": "r²SCAN+rVV10 by independent particles, moved to HSE06's gap, without excitons, local fields, phonons or spin–orbit coupling", "program": "dft", "known_error": "In our tests on 54 crystals with direct gaps over 1.2 eV, it missed the refractive index measured below the gap by 3% on average, while Abbe numbers were about a quarter too high, and absorption near the edge was often only half the measured."}, "notes": ["If p, d or f levels of Tl form a band edge, spin–orbit coupling mixes them, which can brighten a weak or forbidden transition, though not one that parity forbids.", "The onsets share the error of HSE06's gap. In our tests on 150 semiconductors to which it gave 1 to 4 eV, HSE06 missed the measured gap by 0.3 eV on average, and was up to about 1 eV too narrow in ionic ones.", "Coordinates of k are in the reciprocal axes of the conventional cell.", "The remaining notes are on the crystal's structure and ground state.", "The gap of a halide in r²SCAN+rVV10 is typically 25 to 35% too narrow, by our tests."], "values": {"refractive_index_at_long_wavelengths": 2.11, "electronic_permittivity": 4.45, "refractive_index_at_589_nm": 2.32, "refractive_index_at_589_nm_by_polarisation": {"at 10° from a": 2.21, "nearly perpendicular to the ab plane": 2.3, "along b": 2.46}, "birefringence_at_long_wavelengths": 0.095, "birefringence_at_589_nm": 0.249, "abbe_number": null, "onset_of_direct_absorption_at_1_per_μm_eV": 2.31, "onset_above_band_gap_eV": 0.08, "onset_of_direct_absorption_at_10_per_μm_eV": 2.45, "direct_absorption_at_589_nm_per_μm": 0, "efficiency_of_an_ideal_solar_cell_0.5_μm_thick_by_direct_absorption_percent": 15.7}, "structure": {"cell": {"a": 7.291, "b": 8.509, "c": 12.651, "beta": 120.87}, "sites": [["K", "2a", 0, 0, 0], ["Tl", "2d", 0.5, 0, 0.5], ["Tl", "4e", 0.1952, 0.0964, 0.7462], ["Br", "4e", 0.1354, 0.1595, 0.4554], ["Br", "4e", 0.285, 0.7154, 0.4272], ["Br", "4e", 0.4095, 0.0589, 0.264]], "relaxed_in": "r²SCAN+rVV10", "starting_structure": "a calculated one from the Alexandria database"}, "ground_state": {"method": "r²SCAN+rVV10", "program": "dft", "energy_above_hull_meV_per_atom": 18, "magnetic_order": "none"}, "notes_on_the_results": {"notes": ["Every transition is moved up by 0.53 eV, which makes the least direct gap 2.28 eV, as in HSE06. The band gap in HSE06 is 2.23 eV, and without phonons nothing is absorbed between the two.", "The transition across r²SCAN+rVV10's least direct gap, at a point near k = (0.21, 0, 0.03), is weak: its Kane energy 2|p|²/m is 0.01 eV, as a mean over polarisations. The first transition at that point whose mean Kane energy is 1 eV or more lies 2.55 eV higher.", "The polarisations' onsets lie close together: their spread, from where one reaches 1 per μm to where all do, is 0.04 eV.", "Up to 9 eV, the mean ε₂, smoothed by 0.1 eV, has 5 peaks, of which the lowest in energy and the most prominent are 1.7 at 2.5 eV, 6.8 at 5.0 eV, 5.9 at 6.0 eV and 4.3 at 8.3 eV.", "The mean index doesn't rise from 656 nm to 486, where it is 2.25 and 2.11, so it has no Abbe number.", "Sunlight (AM1.5G) offers 10.1 mA/cm² above the band gap of 2.23 eV, of which a film 500 nm thick on a mirror, with no reflection at its front, absorbs 8.8 by direct transitions. With only the radiative loss of a perfect absorber with that gap, a film's efficiency would be 15.7%."]}, "run_times": {"this_property": ["HSE06 single point with band energies (20 atoms, 16 k-points, bands at 2 k-points): 27 s on 32 vCPUs (Intel Xeon).", "r²SCAN+rVV10 single point with independent-particle optics (20 atoms, 24 k-points, 12-point k-mesh for the optics, 206 bands, k·p interpolation between the k-points): 4.2 min on 4 vCPUs (Intel Xeon).", "r²SCAN+rVV10 single point with independent-particle optics (20 atoms, 24 k-points, 1 k-point for the optics, 40 empty bands): 15 s on 16 vCPUs (Intel Xeon).", "Together these used 35 vCPU-minutes."]}}